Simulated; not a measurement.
{"formula": "C4H4CuN3O3", "space_group": "Pnma", "property": "band gap", "method": {"name": "HSE06, without phonons or spin–orbit coupling, but for the values that name the coupling", "program": "dft", "known_error": "In our tests on 80 compounds of Cu or Ag, HSE06 missed the measured gap by 0.35 eV on average, and was usually too narrow."}, "notes": ["HSE06's band edges were sought on its k-mesh, at points where the ground state's bands lie at or near their edges, and where its own levels pointed to a narrower gap. So a place that symmetry doesn't fix is usually taken from those bands, and is only rough.", "Coordinates of k are in the reciprocal axes of the conventional cell."], "structure": {"cell": {"a": 8.135, "b": 6.48, "c": 11.394}, "sites": [["Cu", "4c", 0.0748, 0.25, 0.1603], ["C", "8d", 0.0815, 0.1436, 0.8406], ["C", "8d", 0.1801, 0.6437, 0.0856], ["O", "4c", 0.118, 0.25, 0.3537], ["O", "4c", 0.3569, 0.25, 0.1812], ["O", "4c", 0.4447, 0.25, 0.0002], ["N", "4c", 0.4728, 0.25, 0.1068], ["N", "8d", 0.0523, 0.5341, 0.1276], ["H", "8d", 0.1889, 0.0567, 0.814], ["H", "8d", 0.215, 0.0597, 0.5524]], "relaxed_in": "r²SCAN+rVV10", "starting_structure": "a measured one from the Crystallography Open Database"}, "values": {"band_gap_eV": 2.18, "gap_type": "indirect, but nearly direct", "valence_top_at": "near k = (0, 0.15, 0)", "conduction_bottom_at": "Γ", "least_direct_gap_eV": 2.21, "least_direct_gap_at": "Γ", "band_gap_with_spin_orbit_eV": 2.17}, "ground_state": {"method": "r²SCAN+rVV10", "program": "dft", "energy_above_hull_meV_per_atom": 481, "band_gap_eV": 1.06, "magnetic_order": "none"}, "notes_on_the_results": {"notes": ["At their nearest, the two edges' k-points lie 0.15 Å⁻¹ apart.", "The gap with spin–orbit coupling is HSE06's, less the 0.01 eV that the coupling takes from the gap in r²SCAN on this structure.", "The remaining notes are on the crystal's structure and ground state.", "Its volume ends 5% smaller than in the measured structure from which it began. The calculation leaves out thermal and zero-point expansion."]}, "run_times": {"this_property": ["HSE06 single point with band energies (60 atoms, 24 k-points, bands at 5 k-points): 42 s on 32 vCPUs (AMD EPYC).", "r²SCAN single point (60 atoms, 18 k-points): 22 s on 4 vCPUs (AMD EPYC).", "r²SCAN single point (60 atoms, 72 k-points): 16 s on 16 vCPUs (AMD EPYC).", "r²SCAN single point with band energies, 2 runs (60 atoms, 18 k-points): 11 s (bands at 11 k-points) and 19 s (bands at 54 k-points) on 16 vCPUs (AMD EPYC).", "r²SCAN+SOC single point with band energies (60 atoms, 18 k-points, with a search for the band edges over many further k-points): 38 s on 16 vCPUs (AMD EPYC).", "Together these used 46 vCPU-minutes.", "Of these, the runs added for a study of the band edges with spin–orbit coupling (methods run: r²SCAN, r²SCAN+SOC) used 24 vCPU-minutes.", "A calculation may also rest on runs that weren't added for it."]}}